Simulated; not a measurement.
{"formula": "Ba4PdAg3", "space_group": "Pmm2", "property": "relaxed structure and formation energy", "method": {"name": "r²SCAN", "program": "dft", "known_error": "On alloys and other crystals with few anions or none in our tests, it missed measured formation enthalpies by 0.05 eV per atom and volumes by 1.5% on average. Its competing phases and elements may have used any of our builds. Put on one zero, their energies agreed within 0.13 meV per atom in nine of ten, but about one magnetic run in fifty ended in another state."}, "notes": ["A learned potential took the relaxation's first steps, and DFT finished it. No distortion of lower symmetry was looked for, except any that an order of spins or orbitals brings, so the crystal may be unstable against one.", "The hull is built from a list of measured and predicted phases of these elements, in the same method. Most of those were relaxed by a learned potential and then loosely by DFT, which in a few left the potential's cell as it was.", "In our tests the cohesive energies of 22 transition metals missed by 0.4 eV per atom on average, and a compound carries its elements' errors in proportion.", "The states at the Fermi level are averaged over about 0.1 eV.", "A label such as Ba1 counts that element's sites, in the structure's order.", "The formation energy is relative to bcc Ba, fcc Pd (ferromagnetic in r²SCAN, unlike the real metal; the moments lower that metal by about 10 meV per Pd atom) and fcc Ag.", "Our list of phases has no other structure of this formula, so none was compared."], "structure": {"cell": {"a": 4.597, "b": 4.899, "c": 12.365}, "sites": [["Ba", "1a", 0, 0, 0], ["Ba", "1b", 0, 0.5, 0.2892], ["Ba", "1c", 0.5, 0, 0.5258], ["Ba", "1d", 0.5, 0.5, 0.787], ["Pd", "1a", 0, 0, 0.7212], ["Ag", "1b", 0, 0.5, 0.588], ["Ag", "1c", 0.5, 0, 0.2132], ["Ag", "1d", 0.5, 0.5, 0.0811]], "relaxed_in": "r²SCAN", "before_relaxation": {"source": "a calculated one from the Alexandria database", "space_group": "Pmm2", "cell": {"a": 4.642, "b": 4.934, "c": 12.48}, "sites": [["Ba", "1a", 0, 0, 0], ["Ba", "1b", 0, 0.5, 0.2894], ["Ba", "1c", 0.5, 0, 0.5234], ["Ba", "1d", 0.5, 0.5, 0.7861], ["Pd", "1a", 0, 0, 0.7206], ["Ag", "1b", 0, 0.5, 0.5857], ["Ag", "1c", 0.5, 0, 0.2159], ["Ag", "1d", 0.5, 0.5, 0.0789]]}}, "values": {"formation_energy_eV_per_atom": -0.339, "energy_above_hull_meV_per_atom": 8, "cohesive_energy_eV_per_atom": 2.95, "band_gap_eV": 0.0, "states_at_fermi_level_per_eV_per_atom": 0.72, "unenhanced_sommerfeld_coefficient_mJ_per_K2_per_mol_of_atoms": 1.7, "density_g_per_cm3": 5.84, "volume_Å3_per_atom": 34.81, "magnetic_order": "none", "dimensions_of_bonding": 3, "is_polar": true, "nearest_neighbours_Å": {"Ag–Ag": 2.94, "Pd–Ag": 2.95, "Ba–Pd": 3.33, "Ba–Ag": 3.37}, "neighbours": {"Ba1": "1 Pd at 3.45 Å, 6 Ag (2 at 3.50 and 4 at 3.51 Å) and 6 Ba (4 at 4.27 and 2 at 4.33 Å)", "Ba2": "7 Ag (2 at 3.45, 4 at 3.49 and 1 at 3.69 Å) and 6 Ba (2 at 4.33 and 4 at 4.45 Å)", "Ba3": "2 Pd at 3.33 Å, 5 Ag (4 at 3.45 and 1 at 3.86 Å) and 6 Ba (2 at 4.05 and 4 at 4.45 Å)", "Ba4": "3 Ag (2 at 3.37 and 1 at 3.64 Å), 4 Pd at 3.46 Å and 6 Ba (2 at 4.05 and 4 at 4.27 Å)", "Pd": "2 Ag at 2.95 Å (112° apart) and 7 Ba (2 at 3.33, 1 at 3.45 and 4 at 3.46 Å)", "Ag1": "2 Pd at 2.95 Å (112° apart) and 7 Ba (2 at 3.37, 4 at 3.45 and 1 at 3.69 Å)", "Ag2 and Ag3": "2 Ag at 2.94 Å (113° apart) and 7 Ba at 3.45 to 3.86 Å"}, "lowest_mixture_of_other_formulas": [{"formula": "BaAg", "space_group": "Pnma", "share_of_atoms": 0.75, "formation_energy_eV_per_atom": -0.267, "structure_is_from": "the Materials Project"}, {"formula": "BaPd", "space_group": "P6_3/mmc", "share_of_atoms": 0.25, "formation_energy_eV_per_atom": -0.589, "structure_is_from": "the Materials Project"}], "energy_above_that_mixture_meV_per_atom": 8}, "notes_on_the_results": {"notes": ["The relaxed crystal is itself among the listed phases, one from Alexandria.", "No lower state came from starting with parallel or opposed spins."]}, "run_times": {"relaxation_and_ground_state": ["The learned potential PET-MAD, first guess at the structure, which DFT may not use (8 atoms): 12 s on 4 vCPUs (AMD EPYC).", "r²SCAN single point, 11 runs (8 atoms): from 17 s (120 k-points, light settings) to 37 s (336 k-points) on 4 vCPUs (AMD EPYC), summing to 5.4 min.", "r²SCAN relaxation (8 atoms, 128 k-points, 5 steps): 14 s on 16 vCPUs (AMD EPYC).", "r²SCAN single point with band energies (8 atoms, 168 k-points, bands at 158 k-points): 17 s on 16 vCPUs (AMD EPYC).", "Together these used 31 vCPU-minutes."]}}